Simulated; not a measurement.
{"material": "monolayer GaS on Ga(010)", "family": "contacts to monolayer semiconductors", "design": {"channel": "GaS", "contact": "Ga", "face": null}, "system": "monolayer GaS on Ga(010)", "channel": "GaS", "contact": "Ga", "contact_structure": "α-gallium", "contact_face": "(010)", "method": "One unstrained sheet on a slab of the contact, relaxed in r²SCAN+rVV10 by our DFT code, with 0.1 eV of Gaussian smearing, from a structure that the learned potential PET-MAD had chosen and relaxed. The Fermi level and the electrostatic potential are from r²SCAN+rVV10 single points in our DFT code. The work of separation is from r²SCAN+rVV10 single points on the whole and its two parts, in our DFT code. The free sheet's HSE06 band edges, from our DFT code, with corrections for spin–orbit coupling and the k-mesh from r²SCAN+rVV10 in VASP 6.6.1 (our patched build), are placed by the electrostatic potential at the sheet's innermost atoms. The values are the cells' weighted mean. The contact's top face has distorted and its underside hasn't, so the change in the vacuum level is counted from that top face, with the sheet removed and the contact's atoms left in place. That face's work function is from a single point on each bare slab, in r²SCAN+rVV10 in our DFT code, and wasn't checked against experiment.", "check_against_measurements": {"summary": "Against published spectra of 18 monolayers on clean conductors (such as those of Bruix et al.), hole barriers were 0.20 eV off (root mean square, and 0.64 at worst), and the change from one channel to another 0.13 eV off, while three monolayer transistors' electron barriers (Xing et al. and Liu et al.) were 0.16 to 0.63 eV under the calculated ones. The change from one contact to another is much less sure: in those spectra it was 0.23 eV off, no better than predicting no change (0.20), and in devices, mostly of thicker flakes that were calculated as one sheet, it was 0.34 eV off against 0.42, a gain that rests on one laboratory's series, with only 5 of 14 large calculated changes measured at half their size or more. One more measured contact gave no result, as its relaxation didn't settle. A later comparison, with one spectrum each of MoSSe, WSSe, PtTe₂, phosphorene, arsenene and PbI₂ (such as that of Sakano et al.), was worse: their hole barriers were 0.38 eV off (0.73 for phosphorene), and a change of channel 0.41 eV, against 0.73 for predicting none. Beyond those, only the dichalcogenides of Mo and W, PtSe₂, InSe and GaSe were compared. The other properties, the metallic compounds and most of the other contacts weren't.", "properties": {"electron barrier": {"bar": "missed, with an error of 0.23 eV in a change of contact in spectra, against 0.20 for predicting no change, though it met the bar in devices and, over all the spectra, for a change of channel", "least_change_taken_as_resolved": "0.45 eV"}, "hole barrier": {"bar": "missed, with an error of 0.23 eV in a change of contact in spectra, against 0.20 for predicting no change, though it met the bar in devices and, over all the spectra, for a change of channel", "least_change_taken_as_resolved": "0.45 eV"}}, "failed": {"a barrier's change between two contacts, against spectra": "an error in a change of 0.23 eV, against a bar of 0.40 and 0.20 for predicting no change, though it beat that against devices"}}, "limits": "This is an ideal, clean and static contact to an undoped sheet, unlike a metal that is evaporated straight onto one. The free sheet's edges are moved rigidly, which leaves out the contact's screening of the gap and the mixing of their states. Barriers read from transistors can be far lower. Only pure Fe, Co and Ni have spin, and no charge density wave is looked for, though a contact's free top layer can relax into one. The sheet can shift one thin slab's work function by up to about 0.3 eV.", "definitions": "The electron barrier is the sheet's conduction edge less the Fermi level, and the hole barrier the Fermi level less its valence edge. The spacing is between the two facing planes of atoms. The work of separation parts the two without letting either relax.", "free_sheet": {"structure": "GaSe type", "lattice_A": [3.576, 3.576], "ionisation_energy_eV": 6.808, "electron_affinity_eV": 3.534}, "values": {"electron_barrier_eV": 0.864, "hole_barrier_eV": 2.41, "work_function_of_slab_underside_eV": 4.854, "work_function_of_bare_top_face_eV": 4.475, "vacuum_level_change_on_adding_sheet_eV": -0.064, "rigid_work_of_separation_J_per_m2": 0.222, "spacing_between_outer_planes_A": 3.643}, "cells": [{"contact_thickness": "6 planes", "contact_strains": [0.0184, -0.0222], "area_A2": 99.67, "weight": 0.5, "values": {"electron_barrier_eV": 0.786, "hole_barrier_eV": 2.489, "work_function_of_slab_underside_eV": 4.82, "work_function_of_bare_top_face_eV": 4.372, "vacuum_level_change_on_adding_sheet_eV": -0.043, "rigid_work_of_separation_J_per_m2": 0.22, "spacing_between_outer_planes_A": 3.688}, "largest_force_eV_per_A": 0.033, "structure_from_learned_potential": {"cell_A": [[0.0, 6.194, 0.0], [-16.092, -3.097, 0.0], [0.0, 0.0, 31.357]], "symbols": ["Ga", "Ga", "S", "S", "Ga", "Ga", "S", "S", "Ga", "Ga", "S", "S", "Ga", "Ga", "S", "S", "Ga", "Ga", "S", "S", "Ga", "Ga", "S", "S", "Ga", "Ga", "S", "S", "Ga", "Ga", "S", "S", "Ga", "Ga", "S", "S", "Ga", "Ga", "Ga", "Ga", "Ga", "Ga", "Ga", "Ga", "Ga", "Ga", "Ga", "Ga", "Ga", "Ga", "Ga", "Ga", "Ga", "Ga", "Ga", "Ga", "Ga", "Ga", "Ga", "Ga", "Ga", "Ga", "Ga", "Ga", "Ga", "Ga", "Ga", "Ga", "Ga", "Ga", "Ga", "Ga", "Ga", "Ga", "Ga", "Ga", "Ga", "Ga", "Ga", "Ga", "Ga", "Ga", "Ga", "Ga", "Ga", "Ga", "Ga", "Ga", "Ga", "Ga", "Ga", "Ga", "Ga", "Ga", "Ga", "Ga"], "positions_A": [[-29.652, -0.503, 23.234], [-29.64, -0.498, 20.786], [-29.648, 1.556, 24.327], [-29.67, 1.56, 19.678], [-26.09, -0.511, 23.218], [-26.092, -0.515, 20.763], [-26.091, 1.558, 24.291], [-26.087, 1.568, 19.691], [-27.879, 2.595, 23.221], [-27.887, 2.607, 20.765], [-27.87, 4.654, 24.311], [-27.879, 4.662, 19.654], [-22.52, -0.502, 23.26], [-22.527, -0.499, 20.814], [-22.527, 1.561, 24.342], [-22.496, 1.559, 19.715], [-24.296, 2.594, 23.231], [-24.294, 2.6, 20.779], [-24.312, 4.655, 24.32], [-24.289, 4.658, 19.684], [-18.93, -0.508, 23.28], [-18.932, -0.51, 20.835], [-18.936, 1.56, 24.358], [-18.927, 1.556, 19.755], [-20.728, 2.584, 23.276], [-20.723, 2.586, 20.831], [-20.732, 4.658, 24.342], [-20.731, 4.656, 19.764], [-15.351, -0.517, 23.259], [-15.352, -0.524, 20.813], [-15.344, 1.558, 24.324], [-15.358, 1.55, 19.76], [-17.148, 2.593, 23.279], [-17.144, 2.591, 20.836], [-17.138, 4.659, 24.357], [-17.151, 4.647, 19.739], [-3.132, 3.047, 16.708], [-0.1, -0.302, 16.672], [-9.196, 3.391, 16.703], [-6.14, 0.027, 15.83], [-12.849, -1.009, 15.001], [-0.534, 3.304, 16.44], [-13.613, -3.038, 16.476], [-6.677, 3.778, 16.36], [-3.61, 0.415, 16.651], [-9.94, 1.097, 15.85], [-4.509, 4.579, 14.748], [-1.83, 1.392, 14.824], [-10.773, -2.539, 14.461], [-7.708, 1.881, 14.777], [-14.793, 1.166, 14.758], [-2.005, 4.966, 14.919], [-15.35, -1.56, 14.848], [-8.556, -0.884, 14.884], [-4.998, 2.098, 14.86], [-12.238, 1.461, 15.01], [-1.609, 4.645, 12.441], [-14.482, -1.548, 12.441], [-8.046, -1.548, 12.441], [-4.828, 1.548, 12.441], [-11.264, 1.548, 12.441], [-15.03, 2.075, 12.441], [-11.812, -1.021, 12.441], [-5.375, -1.021, 12.441], [-2.157, 2.075, 12.441], [-8.594, 2.075, 12.441], [-3.218, 0.0, 10.961], [0.0, 3.097, 10.961], [-9.655, 0.0, 10.961], [-6.437, 3.097, 10.961], [-12.873, 3.097, 10.961], [-0.548, 0.527, 10.961], [-13.421, 0.527, 10.961], [-6.984, 0.527, 10.961], [-3.766, 3.624, 10.961], [-10.203, 3.624, 10.961], [-16.092, -3.097, 8.539], [-12.873, 0.0, 8.539], [-6.437, 0.0, 8.539], [-3.218, 3.097, 8.539], [-9.655, 3.097, 8.539], [-13.421, -2.57, 8.539], [-10.203, 0.527, 8.539], [-3.766, 0.527, 8.539], [-0.548, 3.624, 8.539], [-6.984, 3.624, 8.539], [-1.609, 1.548, 7.0], [-14.482, 1.548, 7.0], [-8.046, 1.548, 7.0], [-4.828, 4.645, 7.0], [-11.264, -1.548, 7.0], [-15.03, -1.021, 7.0], [-11.812, 2.075, 7.0], [-5.375, 2.075, 7.0], [-2.157, 5.172, 7.0], [-8.594, -1.021, 7.0]]}, "structure_after_dft": {"cell_A": [[0.0, 6.194, 0.0], [-16.092, -3.097, 0.0], [0.0, 0.0, 31.357]], "symbols": ["Ga", "Ga", "S", "S", "Ga", "Ga", "S", "S", "Ga", "Ga", "S", "S", "Ga", "Ga", "S", "S", "Ga", "Ga", "S", "S", "Ga", "Ga", "S", "S", "Ga", "Ga", "S", "S", "Ga", "Ga", "S", "S", "Ga", "Ga", "S", "S", "Ga", "Ga", "Ga", "Ga", "Ga", "Ga", "Ga", "Ga", "Ga", "Ga", "Ga", "Ga", "Ga", "Ga", "Ga", "Ga", "Ga", "Ga", "Ga", "Ga", "Ga", "Ga", "Ga", "Ga", "Ga", "Ga", "Ga", "Ga", "Ga", "Ga", "Ga", "Ga", "Ga", "Ga", "Ga", "Ga", "Ga", "Ga", "Ga", "Ga", "Ga", "Ga", "Ga", "Ga", "Ga", "Ga", "Ga", "Ga", "Ga", "Ga", "Ga", "Ga", "Ga", "Ga", "Ga", "Ga", "Ga", "Ga", "Ga", "Ga"], "positions_A": [[-29.549, -0.42, 23.348], [-29.549, -0.418, 20.908], [-29.536, 1.637, 24.434], [-29.576, 1.638, 19.811], [-25.982, -0.425, 23.307], [-25.981, -0.421, 20.864], [-25.989, 1.634, 24.39], [-25.979, 1.648, 19.791], [-27.774, 2.67, 23.316], [-27.776, 2.673, 20.872], [-27.756, 4.73, 24.396], [-27.778, 4.742, 19.797], [-22.413, -0.422, 23.353], [-22.406, -0.419, 20.912], [-22.425, 1.642, 24.427], [-22.384, 1.656, 19.848], [-24.201, 2.675, 23.33], [-24.197, 2.681, 20.891], [-24.21, 4.737, 24.406], [-24.181, 4.742, 19.802], [-18.841, -0.422, 23.414], [-18.84, -0.424, 20.981], [-18.836, 1.645, 24.485], [-18.817, 1.634, 19.897], [-20.616, 2.678, 23.392], [-20.609, 2.681, 20.956], [-20.642, 4.742, 24.466], [-20.606, 4.738, 19.864], [-15.244, -0.43, 23.384], [-15.243, -0.433, 20.948], [-15.228, 1.638, 24.454], [-15.258, 1.632, 19.875], [-17.037, 2.664, 23.412], [-17.034, 2.656, 20.982], [-17.036, 4.74, 24.468], [-17.055, 4.724, 19.919], [-3.082, 2.988, 16.594], [-0.18, 0.026, 16.799], [-8.113, 3.538, 16.609], [-6.08, -0.773, 14.946], [-12.557, -1.056, 14.965], [-0.498, 3.097, 16.931], [-13.878, -3.219, 15.507], [-5.613, 3.456, 16.64], [-3.819, -0.373, 16.828], [-9.629, 1.605, 15.751], [-4.017, 3.804, 14.058], [-1.881, 1.282, 14.805], [-10.343, -2.462, 14.143], [-7.256, 1.702, 14.648], [-15.551, 1.226, 14.718], [-1.921, 4.936, 15.005], [-15.367, -1.254, 14.789], [-8.637, -0.669, 14.978], [-4.656, 1.428, 14.99], [-11.989, 1.437, 14.932], [-1.609, 4.645, 12.402], [-14.482, -1.548, 12.402], [-8.046, -1.548, 12.402], [-4.828, 1.548, 12.402], [-11.264, 1.548, 12.402], [-15.03, 2.075, 12.402], [-11.812, -1.021, 12.402], [-5.375, -1.021, 12.402], [-2.157, 2.075, 12.402], [-8.594, 2.075, 12.402], [-3.218, 0.0, 10.905], [0.0, 3.097, 10.905], [-9.655, 0.0, 10.905], [-6.437, 3.097, 10.905], [-12.873, 3.097, 10.905], [-0.548, 0.527, 10.905], [-13.421, 0.527, 10.905], [-6.984, 0.527, 10.905], [-3.766, 3.624, 10.905], [-10.203, 3.624, 10.905], [-16.092, -3.097, 8.483], [-12.873, 0.0, 8.483], [-6.437, 0.0, 8.483], [-3.218, 3.097, 8.483], [-9.655, 3.097, 8.483], [-13.421, -2.57, 8.483], [-10.203, 0.527, 8.483], [-3.766, 0.527, 8.483], [-0.548, 3.624, 8.483], [-6.984, 3.624, 8.483], [-1.609, 1.548, 6.92], [-14.482, 1.548, 6.92], [-8.046, 1.548, 6.92], [-4.828, 4.645, 6.92], [-11.264, -1.548, 6.92], [-15.03, -1.021, 6.92], [-11.812, 2.075, 6.92], [-5.375, 2.075, 6.92], [-2.157, 5.172, 6.92], [-8.594, -1.021, 6.92]]}}, {"contact_thickness": "8 planes", "contact_strains": [0.0184, -0.0222], "area_A2": 99.67, "weight": 0.5, "values": {"electron_barrier_eV": 0.943, "hole_barrier_eV": 2.332, "work_function_of_slab_underside_eV": 4.889, "work_function_of_bare_top_face_eV": 4.578, "vacuum_level_change_on_adding_sheet_eV": -0.085, "rigid_work_of_separation_J_per_m2": 0.224, "spacing_between_outer_planes_A": 3.598}, "largest_force_eV_per_A": 0.029, "structure_from_learned_potential": {"cell_A": [[0.0, 6.194, 0.0], [-16.092, -3.097, 0.0], [0.0, 0.0, 35.23]], "symbols": ["Ga", "Ga", "S", "S", "Ga", "Ga", "S", "S", "Ga", "Ga", "S", "S", "Ga", "Ga", "S", "S", "Ga", "Ga", "S", "S", "Ga", "Ga", "S", "S", "Ga", "Ga", "S", "S", "Ga", "Ga", "S", "S", "Ga", "Ga", "S", "S", "Ga", "Ga", "Ga", "Ga", "Ga", "Ga", "Ga", "Ga", "Ga", "Ga", "Ga", "Ga", "Ga", "Ga", "Ga", "Ga", "Ga", "Ga", "Ga", "Ga", "Ga", "Ga", "Ga", "Ga", "Ga", "Ga", "Ga", "Ga", "Ga", "Ga", "Ga", "Ga", "Ga", "Ga", "Ga", "Ga", "Ga", "Ga", "Ga", "Ga", "Ga", "Ga", "Ga", "Ga", "Ga", "Ga", "Ga", "Ga", "Ga", "Ga", "Ga", "Ga", "Ga", "Ga", "Ga", "Ga", "Ga", "Ga", "Ga", "Ga", "Ga", "Ga", "Ga", "Ga", "Ga", "Ga", "Ga", "Ga", "Ga", "Ga", "Ga", "Ga", "Ga", "Ga", "Ga", "Ga", "Ga", "Ga", "Ga", "Ga"], "positions_A": [[-25.969, 2.454, 27.106], [-25.982, 2.458, 24.661], [-25.968, 4.52, 28.181], [-25.963, 4.514, 23.556], [-22.382, 2.461, 27.13], [-22.379, 2.465, 24.684], [-22.397, 4.522, 28.214], [-22.38, 4.515, 23.567], [-24.174, 5.542, 27.105], [-24.174, 5.539, 24.657], [-24.181, 7.613, 28.18], [-24.174, 7.627, 23.609], [-18.807, 2.447, 27.15], [-18.812, 2.443, 24.705], [-18.816, 4.52, 28.22], [-18.799, 4.514, 23.641], [-20.607, 5.549, 27.135], [-20.608, 5.549, 24.684], [-20.605, 7.614, 28.219], [-20.596, 7.616, 23.604], [-15.229, 2.449, 27.124], [-15.231, 2.449, 24.673], [-15.22, 4.516, 28.207], [-15.244, 4.527, 23.61], [-17.018, 5.553, 27.16], [-17.018, 5.556, 24.717], [-17.013, 7.621, 28.23], [-17.03, 7.606, 23.612], [-11.659, 2.452, 27.089], [-11.665, 2.456, 24.635], [-11.656, 4.511, 28.185], [-11.663, 4.524, 23.552], [-13.44, 5.553, 27.114], [-13.439, 5.555, 24.664], [-13.436, 7.616, 28.194], [-13.456, 7.61, 23.553], [-3.28, 3.145, 20.442], [-0.206, -0.079, 20.478], [-9.659, 3.172, 20.469], [-6.373, 0.025, 19.721], [-13.104, -0.277, 19.3], [-0.701, 3.662, 19.67], [-13.535, -2.611, 20.505], [-6.841, 3.779, 20.589], [-3.757, 0.467, 20.44], [-9.974, 0.875, 19.145], [-4.757, 4.598, 18.582], [-1.824, 1.54, 18.657], [-11.075, -1.566, 18.616], [-7.783, 2.11, 18.628], [-14.619, 1.739, 18.656], [-2.335, 5.25, 18.543], [-15.296, -1.45, 18.602], [-8.483, -1.208, 18.652], [-5.176, 2.095, 18.648], [-12.041, 2.192, 18.623], [-1.609, 4.645, 16.226], [-14.482, -1.548, 16.226], [-8.046, -1.548, 16.226], [-4.828, 1.548, 16.226], [-11.264, 1.548, 16.226], [-15.03, 2.075, 16.226], [-11.812, -1.021, 16.226], [-5.375, -1.021, 16.226], [-2.157, 2.075, 16.226], [-8.594, 2.075, 16.226], [-3.218, 0.0, 14.785], [0.0, 3.097, 14.785], [-9.655, 0.0, 14.785], [-6.437, 3.097, 14.785], [-12.873, 3.097, 14.785], [-0.548, 0.527, 14.785], [-13.421, 0.527, 14.785], [-6.984, 0.527, 14.785], [-3.766, 3.624, 14.785], [-10.203, 3.624, 14.785], [-16.092, -3.097, 12.408], [-12.873, 0.0, 12.408], [-6.437, 0.0, 12.408], [-3.218, 3.097, 12.408], [-9.655, 3.097, 12.408], [-13.421, -2.57, 12.408], [-10.203, 0.527, 12.408], [-3.766, 0.527, 12.408], [-0.548, 3.624, 12.408], [-6.984, 3.624, 12.408], [-1.609, 1.548, 10.956], [-14.482, 1.548, 10.956], [-8.046, 1.548, 10.956], [-4.828, 4.645, 10.956], [-11.264, -1.548, 10.956], [-15.03, -1.021, 10.956], [-11.812, 2.075, 10.956], [-5.375, 2.075, 10.956], [-2.157, 5.172, 10.956], [-8.594, -1.021, 10.956], [-14.482, -1.548, 8.541], [-11.264, 1.548, 8.541], [-4.828, 1.548, 8.541], [-1.609, 4.645, 8.541], [-8.046, -1.548, 8.541], [-11.812, -1.021, 8.541], [-8.594, 2.075, 8.541], [-2.157, 2.075, 8.541], [-15.03, 2.075, 8.541], [-5.375, -1.021, 8.541], [-16.092, 0.0, 7.0], [-12.873, 3.097, 7.0], [-6.437, 3.097, 7.0], [-3.218, 0.0, 7.0], [-9.655, 0.0, 7.0], [-13.421, 0.527, 7.0], [-10.203, 3.624, 7.0], [-3.766, 3.624, 7.0], [-0.548, 0.527, 7.0], [-6.984, 0.527, 7.0]]}, "structure_after_dft": {"cell_A": [[0.0, 6.194, 0.0], [-16.092, -3.097, 0.0], [0.0, 0.0, 35.23]], "symbols": ["Ga", "Ga", "S", "S", "Ga", "Ga", "S", "S", "Ga", "Ga", "S", "S", "Ga", "Ga", "S", "S", "Ga", "Ga", "S", "S", "Ga", "Ga", "S", "S", "Ga", "Ga", "S", "S", "Ga", "Ga", "S", "S", "Ga", "Ga", "S", "S", "Ga", "Ga", "Ga", "Ga", "Ga", "Ga", "Ga", "Ga", "Ga", "Ga", "Ga", "Ga", "Ga", "Ga", "Ga", "Ga", "Ga", "Ga", "Ga", "Ga", "Ga", "Ga", "Ga", "Ga", "Ga", "Ga", "Ga", "Ga", "Ga", "Ga", "Ga", "Ga", "Ga", "Ga", "Ga", "Ga", "Ga", "Ga", "Ga", "Ga", "Ga", "Ga", "Ga", "Ga", "Ga", "Ga", "Ga", "Ga", "Ga", "Ga", "Ga", "Ga", "Ga", "Ga", "Ga", "Ga", "Ga", "Ga", "Ga", "Ga", "Ga", "Ga", "Ga", "Ga", "Ga", "Ga", "Ga", "Ga", "Ga", "Ga", "Ga", "Ga", "Ga", "Ga", "Ga", "Ga", "Ga", "Ga", "Ga", "Ga"], "positions_A": [[-25.967, 2.471, 27.173], [-25.973, 2.475, 24.743], [-25.963, 4.544, 28.226], [-25.962, 4.525, 23.636], [-22.383, 2.477, 27.165], [-22.38, 2.483, 24.73], [-22.391, 4.54, 28.24], [-22.382, 4.533, 23.618], [-24.171, 5.565, 27.146], [-24.17, 5.565, 24.703], [-24.172, 7.628, 28.228], [-24.179, 7.651, 23.665], [-18.806, 2.465, 27.174], [-18.809, 2.463, 24.737], [-18.819, 4.536, 28.24], [-18.793, 4.536, 23.681], [-20.605, 5.567, 27.158], [-20.604, 5.57, 24.716], [-20.6, 7.629, 28.24], [-20.598, 7.639, 23.647], [-15.233, 2.471, 27.157], [-15.235, 2.472, 24.713], [-15.225, 4.529, 28.247], [-15.239, 4.551, 23.662], [-17.017, 5.571, 27.193], [-17.016, 5.573, 24.764], [-17.014, 7.64, 28.255], [-17.027, 7.62, 23.654], [-11.658, 2.474, 27.142], [-11.661, 2.477, 24.698], [-11.659, 4.528, 28.242], [-11.657, 4.55, 23.636], [-13.441, 5.566, 27.167], [-13.441, 5.572, 24.731], [-13.441, 7.636, 28.228], [-13.451, 7.626, 23.63], [-3.265, 3.144, 20.47], [-0.224, -0.131, 20.6], [-9.761, 3.152, 20.577], [-6.434, -0.045, 19.463], [-13.183, -0.33, 19.15], [-0.558, 3.662, 19.411], [-13.385, -2.629, 20.592], [-6.741, 3.741, 20.64], [-3.772, 0.457, 20.483], [-9.898, 0.849, 19.108], [-4.696, 4.517, 18.55], [-1.775, 1.557, 18.653], [-11.084, -1.577, 18.618], [-7.831, 2.25, 18.622], [-14.522, 1.813, 18.651], [-2.314, 5.289, 18.563], [-15.258, -1.706, 18.602], [-8.543, -1.303, 18.66], [-5.234, 2.055, 18.638], [-11.992, 2.129, 18.633], [-1.609, 4.645, 16.218], [-14.482, -1.548, 16.218], [-8.046, -1.548, 16.218], [-4.828, 1.548, 16.218], [-11.264, 1.548, 16.218], [-15.03, 2.075, 16.218], [-11.812, -1.021, 16.218], [-5.375, -1.021, 16.218], [-2.157, 2.075, 16.218], [-8.594, 2.075, 16.218], [-3.218, 0.0, 14.771], [0.0, 3.097, 14.771], [-9.655, 0.0, 14.771], [-6.437, 3.097, 14.771], [-12.873, 3.097, 14.771], [-0.548, 0.527, 14.771], [-13.421, 0.527, 14.771], [-6.984, 0.527, 14.771], [-3.766, 3.624, 14.771], [-10.203, 3.624, 14.771], [-16.092, -3.097, 12.39], [-12.873, 0.0, 12.39], [-6.437, 0.0, 12.39], [-3.218, 3.097, 12.39], [-9.655, 3.097, 12.39], [-13.421, -2.57, 12.39], [-10.203, 0.527, 12.39], [-3.766, 0.527, 12.39], [-0.548, 3.624, 12.39], [-6.984, 3.624, 12.39], [-1.609, 1.548, 10.93], [-14.482, 1.548, 10.93], [-8.046, 1.548, 10.93], [-4.828, 4.645, 10.93], [-11.264, -1.548, 10.93], [-15.03, -1.021, 10.93], [-11.812, 2.075, 10.93], [-5.375, 2.075, 10.93], [-2.157, 5.172, 10.93], [-8.594, -1.021, 10.93], [-14.482, -1.548, 8.52], [-11.264, 1.548, 8.52], [-4.828, 1.548, 8.52], [-1.609, 4.645, 8.52], [-8.046, -1.548, 8.52], [-11.812, -1.021, 8.52], [-8.594, 2.075, 8.52], [-2.157, 2.075, 8.52], [-15.03, 2.075, 8.52], [-5.375, -1.021, 8.52], [-16.092, 0.0, 6.946], [-12.873, 3.097, 6.946], [-6.437, 3.097, 6.946], [-3.218, 0.0, 6.946], [-9.655, 0.0, 6.946], [-13.421, 0.527, 6.946], [-10.203, 3.624, 6.946], [-3.766, 3.624, 6.946], [-0.548, 0.527, 6.946], [-6.984, 0.527, 6.946]]}}], "notes_on_the_results": {"notes": ["in the first cell, the contact's top atoms have rearranged, by up to 1.47 Å over the learned potential's relaxation and DFT's, while the slab's underside was held flat, so the barriers include any change that this makes in the contact", "in the second cell, the contact's top atoms have rearranged, by up to 0.99 Å over the learned potential's relaxation and DFT's, while the slab's underside was held flat, so the barriers include any change that this makes in the contact"]}, "run_times": ["starting structure from the learned potential PET-MAD, 2 runs (96 to 116 atoms): 83 to 87 s each on 16 vCPUs (Intel Xeon).", "r²SCAN+rVV10 relaxation in our DFT code, 3 runs (96 to 116 atoms): 590 to 2,577 s each on 60 vCPUs (AMD EPYC, Intel Xeon).", "r²SCAN+rVV10 single point in our DFT code, 2 runs (96 to 116 atoms): 245 to 285 s each on 60 vCPUs (AMD EPYC).", "r²SCAN+rVV10 single points on the whole and its two parts in our DFT code, 2 runs (96 to 116 atoms): 189 to 308 s each on 60 vCPUs (AMD EPYC).", "single point in r²SCAN+rVV10, in our DFT code, 2 runs (60 to 80 atoms): 84 to 680 s each on 16 vCPUs (AMD EPYC, Intel Xeon)."]}